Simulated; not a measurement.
{"formula": "W2B", "space_group": "I4/mcm", "property": "electric field gradients and quadrupole couplings", "method": {"name": "r²SCAN", "program": "dft", "known_error": "In our tests on 74 crystals, 83 quadrupole couplings of various elements lay typically 10% from the measured ones, and within 25% four times in five, though small ones can be far off."}, "notes": ["The gradients are for atoms at rest. Vzz is the tensor's principal value of largest size. A coupling is the size of eQVzz/h, for the isotope's tabulated quadrupole moment Q (Stone, IAEA, INDC(NDS)-0833, 2021).", "Spin–orbit coupling is left out, which can move the gradients at and beside W. In our tests it moved some heavy elements' by next to nothing, and Bi's in Bi₂Se₃ by over half.", "We haven't compared a gradient at W with measurement, so the known error doesn't cover it."], "caution": "Some of these results are doubtful; see the notes after them.", "values": {"sites": {"W": {"Vzz_1e21_V_per_m2": -14.2, "asymmetry": 0.91}, "B": {"Vzz_1e21_V_per_m2": 1.15, "asymmetry": 0.0, "Vzz_axis": "along c (towards a neighbouring B)", "isotope": "11B", "quadrupole_coupling_size_MHz": 1.12, "highest_NQR_line_MHz": 0.562}}}, "structure": {"cell": {"a": 5.561, "c": 4.758}, "sites": [["W", "8h", 0.1699, 0.6699, 0], ["B", "4a", 0, 0, 0.25]], "relaxed_in": "r²SCAN", "starting_structure": "a measured one from the Crystallography Open Database"}, "ground_state": {"method": "r²SCAN", "program": "dft", "energy_above_hull_meV_per_atom": 0, "magnetic_order": "none"}, "notes_on_the_results": {"notes": ["By Löwdin's projections, B's p orbital along the axis of Vzz holds 0.75 electrons, and the two across it 0.99 each on average. These counts move charge from anions to cations, so they compare only between sites with like neighbours, and to about 0.03 electron. They can explain a change of tens of percent in a gradient, but no smaller one.", "At W, a coarser mesh of k-points may change the gradient by up to a quarter, or by 0.04 × 10²¹ V/m² where it is small.", "Where the asymmetry is near 1, Vzz's sign and axis say little."]}, "run_times": {"this_property": ["r²SCAN single point with electric field gradients (6 atoms, 5,324 k-points): 7 s on 16 vCPUs (AMD EPYC).", "r²SCAN single point with electric field gradients (6 atoms, 14×14×14 k-mesh): 17 s on 4 vCPUs (Intel Xeon).", "r²SCAN single point (6 atoms, 11×11×11 k-mesh): 10 s on 4 vCPUs (Intel Xeon).", "Together these used 3.7 vCPU-minutes."]}}